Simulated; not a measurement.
{"material": "amorphous Ge₄₉Sb₁₉Te₃₂", "nominal_atomic_percent": {"Ge": 49.0, "Sb": 19.0, "Te": 32.0}, "how_its_cells_were_made": "A learned potential (a NEP) cooled 6 melts of about 100 atoms (starting temperature 1200 K) at 0.7 K/ps, under 0.3 GPa, and another, PET-MAD, annealed them. VASP, in r²SCAN+rVV10 without spin, then relaxed each glass's atoms and volume at 0 K. The melts were cooled under a load, which was chosen to bring six trial glasses near their measured densities. So fast a quench leaves more disorder than a real glass has, and the composition may really crystallise or unmix.", "cell": "Number 5 of 6. One cell's values scatter about the glass's.", "atoms_in_the_cell": {"Ge": 47, "Sb": 18, "Te": 31}, "structure": {"method": "A learned potential's quench, last relaxed in r²SCAN+rVV10 by our DFT code.", "cubic_cell_side_angstrom": 14.041, "positions_angstrom": {"Ge": [[0.12, 7.82, 4.65], [12.86, 0.77, 7.01], [7.11, 12.55, 7.62], [4.4, 4.29, 2.15], [11.53, 12.46, 4.26], [11.72, 11.38, 6.44], [5.83, 6.8, 13.49], [8.28, 8.83, 3.94], [3.89, 10.02, 5.95], [0.06, 11.14, 7.05], [4.48, 5.6, 7.47], [11.26, 13.23, 7.96], [9.55, 13.49, 13.7], [6.15, 9.26, 13.19], [5.49, 9.45, 4.1], [10.45, 9.75, 7.77], [8.63, 6.93, 11.08], [9.06, 0.29, 7.83], [3.36, 4.99, 10.02], [2.32, 8.51, 0.81], [11.32, 3.72, 6.34], [6.16, 9.24, 9.39], [0.65, 7.19, 11.15], [9.7, 0.67, 1.82], [1.41, 9.99, 5.33], [11.1, 7.62, 6.72], [2.05, 6.7, 13.21], [8.77, 10.65, 2.1], [11.91, 12.67, 10.25], [10.71, 0.33, 11.64], [8.01, 5.85, 13.17], [8.58, 4.3, 3.31], [8.05, 2.51, 1.58], [4.04, 5.56, 12.35], [12.78, 0.55, 4.51], [3.97, 8.09, 2.63], [1.64, 1.22, 11.06], [0.92, 3.31, 4.57], [6.99, 4.04, 5.24], [6.69, 11.1, 0.85], [7.86, 6.64, 2.73], [8.74, 3.54, 13.44], [3.9, 1.96, 7.18], [2.08, 4.66, 2.86], [13.01, 4.97, 4.83], [4.09, 12.09, 10.09], [5.58, 6.42, 1.83]], "Sb": [[11.45, 10.0, 10.26], [8.94, 12.89, 3.65], [6.89, 13.31, 13.39], [13.34, 13.38, 0.45], [11.32, 4.54, 13.79], [5.88, 0.94, 1.48], [1.54, 2.57, 13.55], [12.11, 1.71, 2.23], [0.5, 5.22, 0.79], [11.23, 4.33, 2.81], [1.91, 0.31, 1.28], [12.84, 11.25, 2.29], [0.06, 10.95, 13.04], [9.6, 2.04, 9.84], [0.5, 12.49, 10.67], [1.42, 0.62, 4.15], [0.22, 9.82, 9.39], [2.73, 11.05, 0.01]], "Te": [[9.51, 1.78, 5.68], [10.94, 6.18, 10.1], [13.94, 8.0, 1.73], [4.44, 3.1, 13.77], [5.02, 2.63, 4.1], [13.57, 7.18, 7.44], [0.84, 4.53, 10.72], [12.33, 7.29, 12.41], [12.46, 2.25, 12.31], [2.65, 6.7, 4.44], [8.25, 9.54, 11.52], [9.59, 5.52, 7.24], [1.1, 13.58, 7.43], [12.7, 2.9, 8.44], [1.54, 11.51, 3.25], [2.04, 4.0, 6.92], [6.59, 6.59, 9.52], [4.0, 2.36, 9.95], [7.85, 9.97, 7.12], [9.58, 7.16, 0.74], [3.7, 8.41, 8.0], [7.34, 2.61, 11.44], [6.22, 6.56, 5.51], [11.1, 8.26, 4.19], [4.57, 12.57, 6.55], [6.34, 3.17, 7.67], [5.24, 11.84, 2.94], [3.56, 13.68, 12.2], [10.5, 11.05, 0.09], [6.7, 12.76, 10.18], [4.01, 9.73, 11.67]]}}, "density": {"method": "The volume that VASP's r²SCAN+rVV10 gave after the learned potential's quench.", "known_error": "It was about 4% under the measured density in 32 chalcogenide glasses and films.", "g_per_cm3": 5.73}, "thermal_conductivity": {"method": "Calculated by the harmonic theory of Allen and Feldman, in r²SCAN+rVV10 without spin, by our plane-wave PAW DFT code. That relaxed the cell's atoms again at its volume, to 0.003 eV/Å, and found its force constants by perturbation theory, at 300 eV and Γ. They were interpolated to 4×4×4 wavevectors. The long-ranged forces of the Born charges are left out in this cell, where the filled and empty levels at that k-point, which may be a defect's, lie within 0.5 eV, and the levels there are smeared by 0.05 eV. A mode's diffusivity sums its couplings to the others by the heat flux, and we gave that sum's delta function a Gaussian's standard deviation of 0.37 meV, which is four spacings of the lower half of the modes. The modes have Bose–Einstein statistics, and the structure is frozen at every temperature. Anharmonicity, the long free paths of sound waves, any electrons' heat and a film's interfaces are left out.", "known_error": "It usually reads low, and it failed its check on changes. For about 35 chalcogenide glasses and films at room temperature, it gave a median of about 0.75 of the measured value, and 0.6 to 1.15 for eight in ten. Most bulk selenides read about 0.7, as did Ge₂Sb₂Te₅, the best-measured film, while one laboratory's films and two Te-rich glasses mostly read high. It followed the changes among bulk Ge–Ga–Se glasses, but among like tellurides it did worse than assuming none. Other temperatures are unchecked, and many such glasses soften or crystallise below 600 K.", "at_300_k_w_per_m_k": 0.191, "along_x_y_and_z_at_300_k_w_per_m_k": [0.185, 0.182, 0.207], "by_temperature_w_per_m_k": {"100 K": 0.177, "150 K": 0.185, "200 K": 0.189, "250 K": 0.19, "300 K": 0.191, "400 K": 0.192, "500 K": 0.193, "600 K": 0.193}}, "run_times": ["r²SCAN+rVV10 relaxation, perturbation theory and Allen–Feldman sums in our DFT code (96 atoms): 925 s on 16 vCPUs (AMD EPYC)."]}